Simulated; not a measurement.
{"subject": "A step of wet etching: the Ga–O bond of Ga(OH)₂(H₂O)–OGa(OH)₂(H₂O), attacked in water by H₃O⁺ (hydrolysis), with 3 further water molecules", "context": "The cluster is a free molecule that stands for one site of Ga₂O₃, with no lattice to hold it. A metal starts with at most four neighbours here, fewer than it has in many solids, and so may react far more easily than its film. Its levels include its uptake of water, which is taken to be fast, so they aren't like for like with a nonmetal's. It can take up only the case's own few waters, which it shares with any second metal, so it may still have too few. The etchant is met in acid baths. Clusters and etchants are crossed systematically, so this needn't be a workable etch, and one step's rate isn't a film's etch rate.", "cluster_smiles": "[OH][Ga]([OH])(<-[OH2])[O:2][Ga:1]([OH])([OH])<-[OH2]", "etchant_smiles": "[OH3+:3]", "numbered_atoms": "1 is the centre, 2 leaves it, and 3 or an atom like it attacks. Protons on N, O, S and halogens are free to move, so the names are of the starting forms.", "total_charge": 1, "method": {"search": "A learned potential (OrbMol-v2), with a correction for the solvent that we fitted to DFT, searched at random for the complexes, intermediates and saddles, with protons passing directly or by way of the other molecules. It kept only paths on which the named etchant breaks the named bond, though a water may bind the centre too, and which leave the cluster's other bonds whole. So an attack by another of the molecules, on another bond or on a capping group may be faster. It also left out structures with a further bridge to a metal, which can be much lower. Most of that search ran on a quicker network that we taught to copy the potential, which then refined the lowest. A second search tried more of the waters on each metal, and other ways of sharing them and their protons, at the minima and saddles of the likelier paths, and a third did so again at those that then seemed to decide the barrier. DFT converged those that seemed clearly lower, and ωB97M-V chose among them. B3LYP-D4 binds each of a metal's ligands about 10 kJ/mol more weakly than ωB97M-V. That, and its liking for H₃O⁺, were then allowed for in choosing those forms, the paths and the side wells. All structures are closed shells, so no path by way of radicals, or of the solid's own electrons and holes, was searched.", "structures_and_vibrations": "B3LYP-D4 in PySCF, in a C-PCM continuum of water with SMD's radii (but at least 2 Å for metals), then converged the lowest candidates, followed each saddle downhill to both its ends by relaxations in short steps, and gave the vibrations, by differences of its forces. Its basis is def2-SVP on H to F, and def2-TZVP on heavier atoms without the main groups' f functions, with diffuse functions on N, chalcogens and halogens. Every structure, vibration and energy here is from DFT or beyond. ", "energies": "Final energies are single points by PySCF, in the def2-TZVPD basis with density fitting, in SMD's continuum of water at 25 °C, with SMD18's radii for Br and I and at least 2 Å for each metal. Elements past Kr have def2's scalar-relativistic core potentials, and there is no other relativity, no spin–orbit coupling and no counterpoise correction. The second continuum is C-PCM, with 1.2 times the van der Waals radii (1.32 Å for H, and at least 2.4 Å for metals) and no surface tensions. The values in a vacuum are on the same structures. There most ions with two or more negative charges don't bind their last electrons, which only the basis holds in. CCSD(T) is a composite estimate of its basis limit in a vacuum, with ωB97M-V's solvation energy added: Hartree–Fock in quadruple zeta, MP2's correlation extrapolated from triple and quadruple zeta (both by PySCF), and Psi4's DLPNO-CCSD(T) less its local MP2 in triple zeta, with its normal cut-offs, but for a tight one on pairs and looser ones on triples. The bases are jun-cc-pV(n+d)Z for H, B to F and Al to Cl, cc-pwCVnZ for the d block, and aug-cc-pwCVnZ less its highest diffuse shell for the heavier p block, with core potentials from Cu on. The d block's outer cores and the heavier p block's d shells are correlated, and other cores are frozen. On 14 small reactions of ours, the local approximation was 0.014 eV (0.6% of their mean size) from canonical CCSD(T) on average, and at most 0.04 eV (3%), and bound every complex a little too weakly.", "charges_and_bond_orders": "Charges, Wiberg's bond orders (both in intrinsic atomic orbitals) and frontier levels are ωB97M-V's in SMD. Atoms are numbered by their lines in that point's own structure, and angles are in degrees.", "free_energies": "A free energy adds to each method's energy the zero-point and thermal terms of a rigid rotor and harmonic oscillator, with Grimme's free-rotor entropy for soft modes, at 1 mol/L. Each state is the lowest arrangement that was found for it, with no symmetry number or entropy of conformers, so values are for one bond. Changes of conformer and of hydrogen bonds, the moves of protons away from an intermediate's centre or within the reactants' and products' complexes, and a metal's uptake of water are all taken to be fast.", "barriers_and_rates": "The barrier is the largest rise in free energy along the path, from the separate reactants, their complex, or any intermediate that is reached before that rise's top. B3LYP-D4, with estimated thermal terms, judges which minima off the path are so reached. But where such a minimum seemed deep enough to raise the barrier, and its way in lay within about 30 kJ/mol of that top, ωB97M-V at 25 °C settles it for all methods. Every method's barrier is along the path that is lowest by ωB97M-V, which needn't be its own lowest. Rates are Eyring's, with no tunnelling or recrossing. The continuum is that of pure water at 25 °C at every temperature, which is a rough stand-in for a hot or concentrated bath, and its own entropy is counted in the energy. Bringing molecules together costs a gas's entropy here, so a barrier from the separate reactants probably grows too fast with temperature, by roughly 15 kJ/mol in 100 K, and these rates give no reliable activation energy."}, "known_errors": "These calculations missed their check against measurements, in every method. On 31 measured rates of molecules in water, ωB97M-V's barriers are 13 kJ/mol (17%) off on average, which is over a hundredfold in rate. It orders 49 of 53 clearly different pairs of molecules' rates rightly, but its differences are about as far off as the measured ones are large. Against 19 etch rates of Si, Ge and their compounds, each taken as one site's barrier, it's 27 kJ/mol (30%) off, and orders only 16 of 21 clear pairs rightly, so it doesn't predict selectivities. Its 22 activation energies are 30 kJ/mol (51%) too low on average. No molecule tested an oxidation, fluoride's attack on Si, or any bond of Si or Ge but Si–O, and nothing tested HfO₂, ZrO₂, a low-k film or any III–V compound but AlN. For metals, ωB97M-V's barriers are 15 kJ/mol (29%) too low on average for eight exchanges on dissolved Al and Ga. Against nine etch rates of metals' oxides they are 44 (54%) too low, and order only 8 of 14 clear pairs rightly. Water's own path also runs in such a bath, so a barrier above water's doesn't mean that this etchant slows the step. In our own tests, three new searches in place of the one, with an earlier and less thorough way of following them up, moved 102 barriers by 4 kJ/mol (6%) on average, 13 of them by over 10, and by at most 26. Converging and vibrating the structures again in a triple-zeta basis on every atom moved 21 smaller cases' barriers by 1.2 kJ/mol (1.4%) on average, and by at most 4. The forces leave out the grid's response. Adding it, on a finer grid, moved 34 structures' free energies by 0.3 kJ/mol on average (0.4% of a typical barrier), and by at most 3.", "separate_reactants": {"about": "The zero of every level is the cluster alone at 1 mol/L, and the etchant together with its waters at 1 mol/L, each in the continuum. The cluster's form has OH(Ga) and OH(Ga)(Ga) in place of the named form's O(Ga)(Ga) and OH₂(Ga), since none was found that is clearly lower by ωB97M-V. Its metal has taken up no more water there, so the other levels include any that it then binds.", "cluster": {"centre": "Ga6", "centre's_charge": 1.41, "centre's_neighbours": [{"atoms": "Ga6–O5", "group": "OH(Ga), which leaves", "length_ang": 1.939, "bond_order": 0.45, "charge": -0.82, "hydrogen_bonds_accepted": 0}, {"atoms": "Ga6–O7", "group": "OH", "length_ang": 1.832, "bond_order": 0.71, "charge": -0.93, "hydrogen_bonds_accepted": 0, "angle_from_the_leaving_atom": 109}, {"atoms": "Ga6–O8", "group": "OH", "length_ang": 1.834, "bond_order": 0.71, "charge": -0.94, "hydrogen_bonds_accepted": 0, "angle_from_the_leaving_atom": 111}, {"atoms": "Ga6–O9", "group": "OH", "length_ang": 1.877, "bond_order": 0.58, "charge": -0.85, "hydrogen_bonds_accepted": 1, "angle_from_the_leaving_atom": 97}], "highest_filled_eV": -10.924, "lowest_empty_eV": 0.273}, "etchant_with_its_waters": {"molecules": "H₃O⁺ + 3 H₂O", "highest_filled_eV": -12.24, "imaginary_modes_counted_as_real_per_cm": ["30i"]}}, "mechanism": "hydrolysis, in which the metal's uptake of water isn't counted as a step of its own", "lowest_path_found": [{"point": "the reactants' complex", "molecules": "Ga₂H₁₃O₉⁺ + 2 H₂O", "free_energy_at_25_C_kJ_per_mol": {"ωB97M-V": -24.5, "PBE0-D3(BJ)": -12.5, "r²SCAN-D4": -28.7, "LC-ωPBE-D3(BJ)": -11.5, "ωB97M-V in C-PCM": -36.0}, "energy_without_thermal_terms_by_ωB97M-V_kJ_per_mol": -118.8, "centre": "Ga6", "centre's_charge": 1.33, "centre's_neighbours": [{"atoms": "Ga6–O5", "group": "OH(Ga), which leaves", "length_ang": 1.979, "bond_order": 0.44, "charge": -0.81, "hydrogen_bonds_accepted": 0}, {"atoms": "Ga6–O7", "group": "OH₂", "length_ang": 2.062, "bond_order": 0.36, "charge": -0.69, "hydrogen_bonds_accepted": 0, "angle_from_the_leaving_atom": 92}, {"atoms": "Ga6–O8", "group": "OH₂", "length_ang": 2.043, "bond_order": 0.38, "charge": -0.7, "hydrogen_bonds_accepted": 0, "angle_from_the_leaving_atom": 89}, {"atoms": "Ga6–O9", "group": "OH", "length_ang": 1.882, "bond_order": 0.61, "charge": -0.9, "hydrogen_bonds_accepted": 1, "angle_from_the_leaving_atom": 174}, {"atoms": "Ga6–O10", "group": "OH₂", "length_ang": 2.082, "bond_order": 0.34, "charge": -0.67, "hydrogen_bonds_accepted": 0, "angle_from_the_leaving_atom": 85}, {"atoms": "Ga6–O11", "group": "OH₂", "length_ang": 2.027, "bond_order": 0.4, "charge": -0.71, "hydrogen_bonds_accepted": 0, "angle_from_the_leaving_atom": 85}]}, {"point": "saddle 1", "what": "Between the two ends of its descents, Ga6–O5 breaks.", "unstable_mode_per_cm": "70i", "that_mode_mostly_changes": ["O5–Ga6"], "free_energy_at_25_C_kJ_per_mol": {"ωB97M-V": 17.3, "PBE0-D3(BJ)": 20.0, "r²SCAN-D4": 5.5, "LC-ωPBE-D3(BJ)": 24.5, "ωB97M-V in C-PCM": 16.6}, "energy_without_thermal_terms_by_ωB97M-V_kJ_per_mol": -76.2, "centre": "Ga6", "centre's_charge": 1.37, "centre's_neighbours": [{"atoms": "Ga6–O5", "group": "OH(Ga), which leaves", "length_ang": 2.925, "bond_order": 0.1, "charge": -0.84, "hydrogen_bonds_accepted": 1}, {"atoms": "Ga6–O7", "group": "OH₂", "length_ang": 1.963, "bond_order": 0.43, "charge": -0.69, "hydrogen_bonds_accepted": 0, "angle_from_the_leaving_atom": 72}, {"atoms": "Ga6–O8", "group": "OH₂", "length_ang": 1.966, "bond_order": 0.44, "charge": -0.7, "hydrogen_bonds_accepted": 0, "angle_from_the_leaving_atom": 75}, {"atoms": "Ga6–O9", "group": "OH", "length_ang": 1.84, "bond_order": 0.7, "charge": -0.94, "hydrogen_bonds_accepted": 0, "angle_from_the_leaving_atom": 179}, {"atoms": "Ga6–O11", "group": "OH₂", "length_ang": 1.999, "bond_order": 0.41, "charge": -0.69, "hydrogen_bonds_accepted": 0, "angle_from_the_leaving_atom": 86}, {"atoms": "Ga6–O13", "group": "OH₂", "length_ang": 2.026, "bond_order": 0.4, "charge": -0.7, "hydrogen_bonds_accepted": 0, "angle_from_the_leaving_atom": 80}]}, {"point": "the products' complex", "molecules": "GaH₈O₅⁺ + GaH₅O₄ + 2 H₂O", "free_energy_at_25_C_kJ_per_mol": {"ωB97M-V": -6.8, "PBE0-D3(BJ)": -7.1, "r²SCAN-D4": -14.0, "LC-ωPBE-D3(BJ)": -0.5, "ωB97M-V in C-PCM": -14.4}, "energy_without_thermal_terms_by_ωB97M-V_kJ_per_mol": -97.8, "centre": "Ga6", "centre's_charge": 1.41, "centre's_neighbours": [{"atoms": "Ga6–O5", "group": "OH₂(Ga), which leaves", "length_ang": 3.633, "bond_order": 0, "charge": -0.72, "hydrogen_bonds_accepted": 0}, {"atoms": "Ga6–O7", "group": "OH", "length_ang": 1.854, "bond_order": 0.62, "charge": -0.87, "hydrogen_bonds_accepted": 1}, {"atoms": "Ga6–O8", "group": "OH", "length_ang": 1.829, "bond_order": 0.73, "charge": -0.93, "hydrogen_bonds_accepted": 0}, {"atoms": "Ga6–O9", "group": "OH₂", "length_ang": 1.936, "bond_order": 0.46, "charge": -0.72, "hydrogen_bonds_accepted": 0}, {"atoms": "Ga6–O11", "group": "OH", "length_ang": 1.856, "bond_order": 0.62, "charge": -0.86, "hydrogen_bonds_accepted": 1}]}], "barrier": {"at_25_C_kJ_per_mol": {"ωB97M-V": 41.8, "PBE0-D3(BJ)": 32.5, "r²SCAN-D4": 34.3, "LC-ωPBE-D3(BJ)": 36.0, "ωB97M-V in C-PCM": 52.6}, "range_over_the_methods_kJ_per_mol": 20.1, "that_range_as_percent_of_ωB97M-V's_barrier": 48, "by_ωB97M-V_it_runs": "from the reactants' complex to saddle 1", "its_parts_by_ωB97M-V_kJ_per_mol": {"energy_in_a_vacuum": 77.0, "the_continuum": -34.5, "zero_point_energy": -4.7, "thermal_enthalpy": -4.1, "minus_T_times_entropy": 8.1}, "the_same_rise_by_the_structures'_B3LYP-D4_kJ_per_mol": 31.5}, "rates": [{"celsius": 25, "barrier_by_ωB97M-V_kJ_per_mol": 41.8, "log10_of_the_rate_per_second_with_1_mol_per_L_of_etchant": {"ωB97M-V": 5.5, "PBE0-D3(BJ)": 7.1, "r²SCAN-D4": 6.8, "LC-ωPBE-D3(BJ)": 6.5, "ωB97M-V in C-PCM": 3.6}}, {"celsius": 80, "barrier_by_ωB97M-V_kJ_per_mol": 43.2, "log10_of_the_rate_per_second_with_1_mol_per_L_of_etchant": {"ωB97M-V": 6.5, "PBE0-D3(BJ)": 7.8, "r²SCAN-D4": 7.6, "LC-ωPBE-D3(BJ)": 7.1, "ωB97M-V in C-PCM": 4.9}}, {"celsius": 160, "barrier_by_ωB97M-V_kJ_per_mol": 52.0, "log10_of_the_rate_per_second_with_1_mol_per_L_of_etchant": {"ωB97M-V": 6.7, "PBE0-D3(BJ)": 6.4, "r²SCAN-D4": 8.1, "LC-ωPBE-D3(BJ)": 5.8, "ωB97M-V in C-PCM": 6.2}}], "net_reaction": {"about": "That bond's reaction with the neutral reagent, between separate molecules in the continuum with no explicit water, each at 1 mol/L but for water, which is pure. The form of [OH][Ga]([OH])(<-[OH2])[O][Ga]([OH])([OH])<-[OH2] that is used has OH(Ga) and OH(Ga)(Ga) in place of the named form's O(Ga)(Ga) and OH₂(Ga), since none was found that is clearly lower by ωB97M-V. Against eight measured equilibria, ωB97M-V's net reactions are 28 kJ/mol (109%) too favourable for the four in which HF replaces a borate's OH, and 6 (47%) off on average for the rest.", "smiles": "O + [OH][Ga]([OH])(<-[OH2])[O][Ga]([OH])([OH])<-[OH2] >> [OH][Ga]([OH])([OH])<-[OH2] + [OH][Ga]([OH])([OH])<-[OH2]", "free_energy_at_25_C_kJ_per_mol": {"ωB97M-V": 36.5, "PBE0-D3(BJ)": 42.8, "r²SCAN-D4": 43.5, "LC-ωPBE-D3(BJ)": 40.7, "CCSD(T)": 33.5, "ωB97M-V in C-PCM": 45.7}, "energy_without_thermal_terms_by_ωB97M-V_kJ_per_mol": 60.7}, "starts_in_the_search": 12528, "series": ["M(OH)₂(H₂O)–OM(OH)₂(H₂O), in which what changes is the element M", "Ga(OH)₂(H₂O) bound to a metal through O, in which what changes is the group that leaves", "Ga(OH)₂(H₂O)–OGa(OH)₂(H₂O) with each etchant"], "structures_ang": {"the separate cluster": ["O 1.829 2.489 -0.461", "Ga 1.471 0.730 -0.141", "O 2.714 -0.422 0.533", "O 0.746 0.030 -1.801", "O -0.100 0.501 0.913", "Ga -1.628 -0.670 0.683", "O -3.132 0.210 1.251", "O -1.444 -2.190 1.691", "O -1.469 -0.899 -1.173", "H 2.620 2.787 0.013", "H 3.601 -0.238 0.189", "H -0.212 -0.399 -1.641", "H 0.670 0.684 -2.516", "H -3.333 0.975 0.692", "H -0.655 -2.691 1.438", "H -0.054 0.915 1.790", "H -1.624 -1.813 -1.457"], "the reactants' complex": ["O -1.184 -3.784 1.025", "Ga -1.123 -1.967 0.849", "O -0.707 -0.930 2.348", "O -2.568 -1.232 -0.055", "O 0.317 -1.340 -0.256", "Ga 0.581 0.547 -0.789", "O -0.237 1.241 0.972", "O 2.347 0.543 0.240", "O 0.806 2.276 -1.496", "O 1.564 -0.247 -2.444", "O -1.246 0.384 -1.653", "O -1.707 3.034 -1.951", "O 2.015 -0.747 2.499", "H -0.582 -4.098 1.717", "H -1.317 -1.002 3.097", "H -3.136 -1.897 -0.471", "H -1.033 1.776 0.822", "H -0.491 0.517 1.625", "H 3.086 0.141 -0.245", "H 1.416 2.800 -0.957", "H 1.159 -1.780 -0.062", "H 1.601 0.362 -3.201", "H 2.278 0.055 1.125", "H 1.202 -1.084 -2.782", "H -1.875 -0.198 -1.121", "H -1.657 1.280 -1.761", "H -2.098 3.479 -1.184", "H -0.733 2.961 -1.748", "H 2.289 -0.248 3.283", "H 1.032 -0.842 2.573"], "saddle 1": ["O -2.126 -2.316 2.471", "Ga -1.306 -0.953 1.554", "O -0.201 0.037 2.697", "O -2.477 0.196 0.625", "O -0.048 -1.349 0.241", "Ga 0.954 1.216 -0.746", "O 0.042 0.315 -2.232", "O 1.425 1.169 1.162", "O 1.601 2.810 -1.401", "O 2.487 -1.924 0.505", "O -0.829 1.962 -0.239", "O -2.386 -0.471 -1.970", "O 2.540 0.029 -1.173", "H -2.786 -2.770 1.925", "H -0.677 0.627 3.300", "H -3.268 0.471 1.112", "H -3.005 0.049 -2.505", "H 0.542 -0.435 -2.594", "H 0.745 0.736 1.838", "H 2.528 2.743 -1.671", "H -0.435 -1.777 -0.536", "H 2.693 -2.803 0.151", "H 2.292 0.771 1.343", "H 1.487 -1.843 0.485", "H -1.541 1.320 0.123", "H -0.754 2.684 0.406", "H -2.587 -0.244 -1.023", "H -0.936 0.013 -2.136", "H 3.386 0.507 -1.164", "H 2.641 -0.770 -0.547"], "the products' complex": ["O 1.149 0.613 1.600", "Ga 2.032 -0.213 0.176", "O 3.834 -0.496 -0.033", "O 2.185 1.550 -0.837", "O 0.837 -0.930 -1.179", "Ga -1.400 1.898 -0.732", "O 0.073 3.025 -0.728", "O -3.078 2.599 -0.926", "O -1.299 0.958 0.959", "O 1.796 -2.073 1.175", "O -1.055 0.559 -1.970", "O -0.485 -2.903 0.064", "O -2.592 -1.395 0.953", "H 1.471 1.516 1.741", "H 4.090 -1.360 0.319", "H 1.370 2.164 -0.799", "H 2.452 1.481 -1.768", "H 0.074 3.670 -0.005", "H -3.220 3.364 -0.348", "H -0.325 0.788 1.257", "H -1.790 0.090 0.985", "H 1.809 -1.967 2.141", "H 0.335 -1.735 -0.882", "H 0.940 -2.524 0.953", "H 0.116 -0.286 -1.546", "H -0.969 0.889 -2.877", "H -0.722 -3.792 -0.241", "H -1.313 -2.473 0.389", "H -2.967 -1.645 1.814", "H -3.349 -1.371 0.345"]}, "run_times": ["search by a learned potential (OrbMol-v2) plus a model of solvation (30 atoms): 858 s on 32 vCPUs (AMD EPYC).", "convergence of saddles, with the descents to their ends, by B3LYP-D4 in C-PCM water, in PySCF, 2 runs (30 atoms): 702 to 727 s each on 16 vCPUs (AMD EPYC).", "relaxation of the lowest candidates by B3LYP-D4 in C-PCM water, in PySCF, 4 runs (30 atoms): 186 to 558 s each on 16 vCPUs (AMD EPYC).", "search by a learned potential (OrbMol-v2) plus a model of solvation, 7 runs (13 to 30 atoms): 89 to 996 s each on 16 vCPUs (AMD EPYC, Intel Xeon).", "vibrations by B3LYP-D4 in C-PCM water, in PySCF, 6 runs (30 atoms): 852 to 1,486 s each on 32 vCPUs (AMD EPYC, Intel Xeon).", "def2-TZVPD single points in PySCF, in four functionals in SMD water, and in ωB97M-V also in C-PCM and a vacuum, 6 runs (30 atoms): 824 to 1,468 s each on 8 vCPUs (AMD EPYC, Intel Xeon).", "relaxation of the lowest candidates by B3LYP-D4 in C-PCM water, in PySCF, 2 runs (17 atoms): 190 to 328 s each on 8 vCPUs (Intel Xeon).", "vibrations by B3LYP-D4 in C-PCM water, in PySCF, 2 runs (17 atoms): 333 to 353 s each on 16 vCPUs (AMD EPYC, Intel Xeon).", "def2-TZVPD single points in PySCF, in four functionals in SMD water, and in ωB97M-V also in C-PCM and a vacuum, 5 runs (3 to 17 atoms): 18 to 477 s each on 4 vCPUs (AMD EPYC).", "relaxation of the lowest candidates by B3LYP-D4 in C-PCM water, in PySCF, 3 runs (3 to 13 atoms): 17 to 134 s each on 4 vCPUs (AMD EPYC).", "vibrations by B3LYP-D4 in C-PCM water, in PySCF, 3 runs (3 to 13 atoms): 7 to 166 s each on 4 vCPUs (AMD EPYC, Intel Xeon).", "search by a learned potential (OrbMol-v2) plus a model of solvation, 2 runs (3 to 10 atoms): 10 to 220 s each on 4 vCPUs (AMD EPYC)."]}